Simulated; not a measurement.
{"formula": "Rb2Pd3PtO6", "space_group": "R-3m", "property": "relaxed structure and formation energy", "method": {"name": "r²SCAN", "program": "dft", "known_error": "On oxides and halides in our tests, it missed measured formation enthalpies by 0.07 eV per atom and volumes by 1% on average. Its competing phases and elements may have used any of our builds. Put on one zero, their energies agreed within 0.13 meV per atom in nine of ten, but about one magnetic run in fifty ended in another state."}, "notes": ["A learned potential took the relaxation's first steps, and DFT finished it. No distortion of lower symmetry was looked for, except any that an order of spins or orbitals brings, so the crystal may be unstable against one.", "The values with spin–orbit coupling rest on a further run, with no atom moved. All the others leave it out.", "The hull is built from a list of measured and predicted phases of these elements, in the same method. Most of those were relaxed by a learned potential and then loosely by DFT, which in a few left the potential's cell as it was.", "In our tests the cohesive energies of 22 transition metals missed by 0.4 eV per atom on average, and a compound carries its elements' errors in proportion.", "The formation energy is relative to bcc Rb, fcc Pd (ferromagnetic in r²SCAN, unlike the real metal; the moments lower that metal by about 10 meV per Pd atom), fcc Pt and O₂ molecules.", "Our list of phases has no other structure of this formula, so none was compared.", "In our tests on compounds of Rh, Ir, Pd, Pt or Au with oxygen or a halogen, the gap in r²SCAN was typically 30 to 50% narrower than HSE06's, which may itself be too wide."], "structure": {"cell": {"a": 6.204, "c": 19.207}, "sites": [["Rb", "6c", 0, 0, 0.3291], ["Pd", "9d", 0.5, 0, 0.5], ["Pt", "3b", 0, 0, 0.5], ["O", "18h", 0.166, 0.834, 0.2176]], "relaxed_in": "r²SCAN", "before_relaxation": {"source": "a calculated one, made by putting other elements into a structure from the Materials Project or the Crystallography Open Database and relaxing it with the learned potential PET-OMat", "space_group": "R-3m", "cell": {"a": 6.296, "c": 19.409}, "sites": [["Rb", "6c", 0, 0, 0.3286], ["Pd", "9d", 0.5, 0, 0.5], ["Pt", "3b", 0, 0, 0.5], ["O", "18h", 0.1655, 0.8345, 0.2167]]}}, "values": {"formation_energy_eV_per_atom": -0.933, "energy_above_hull_meV_per_atom": 0, "cohesive_energy_eV_per_atom": 3.98, "band_gap_eV": 1.27, "gap_is_direct": false, "least_direct_gap_eV": 1.48, "density_g_per_cm3": 6.08, "volume_Å3_per_atom": 17.79, "magnetic_order": "none", "formation_energy_with_spin_orbit_eV_per_atom": -0.941, "band_gap_with_spin_orbit_eV": 1.2, "least_direct_gap_with_spin_orbit_eV": 1.4, "dimensions_of_bonding": 3, "is_polar": false, "nearest_neighbours_Å": {"Pd–O": 2.04, "Pt–O": 2.05, "Rb–O": 2.79}, "neighbours": {"Rb": "6 O (3 at 2.79 and 3 at 2.92 Å)", "Pd": "4 O at 2.04 Å [PdO₄ square, angles 81 to 99°]", "Pt": "6 O at 2.05 Å [PtO₆ octahedron, angles 81 to 99°]", "O": "2 Pd at 2.04 Å, 1 Pt at 2.05 Å and 2 Rb at 2.79 and 2.92 Å"}, "shortest_distances_of_other_pairs_Å": {"Pd–Pd": 3.1, "Pd–Pt": 3.1, "Rb–Pt": 3.28, "Rb–Rb": 3.59, "Rb–Pd": 3.6}, "lowest_mixture_of_other_formulas": [{"formula": "RbPd2O3", "space_group": "R-3m", "share_of_atoms": 0.429, "formation_energy_eV_per_atom": -0.906, "structure_is_by_analogy": true}, {"formula": "PdO", "space_group": "P4_2/mmc", "share_of_atoms": 0.214, "formation_energy_eV_per_atom": -0.586, "structure_is_from": "the Materials Project"}, {"formula": "Rb3Pt2O4", "space_group": "Cmcm", "share_of_atoms": 0.214, "formation_energy_eV_per_atom": -1.184, "structure_is_by_analogy": true}, {"formula": "Rb2Pt3O7", "space_group": "P-1", "share_of_atoms": 0.143, "formation_energy_eV_per_atom": -0.962, "structure_is_by_analogy": true}], "energy_above_that_mixture_meV_per_atom": -28}, "notes_on_the_results": {"notes": ["Through its 4 O, Pd shares edges with 2 Pt, and corners with 4 Pd (Pd–O–Pd 99°). Through its 6 O, Pt shares edges with 6 Pd. That count leaves out Rb.", "The relaxed crystal is itself among the listed phases, one from our own calculations.", "No moments survive from a start with parallel spins.", "The band gap is indirect, from Γ to a point near k = (0, 0.42, 0.21). The least direct gap lies at the zone-boundary point k = (0, 0, 1.5). Here k is in the reciprocal axes of the conventional cell."]}, "run_times": {"relaxation_and_ground_state": ["The learned potential PET-MAD, first guess at the structure, which DFT may not use (12 atoms): 17 s on 4 vCPUs (AMD EPYC).", "r²SCAN single point, 3 runs (12 atoms): from 5 s (25 k-points) to 14 s (200 k-points) on 4 vCPUs, summing to 32 s.", "r²SCAN relaxation (12 atoms, 50 k-points, 5 steps): 10 s on 4 vCPUs (AMD EPYC).", "r²SCAN single point with band energies, 3 runs (12 atoms, 50 k-points): from 9 s (bands at 22 k-points) to 12 s (bands at 29 k-points) on 4 vCPUs, summing to 33 s.", "r²SCAN+SOC single point with band energies (12 atoms, 25 k-points, bands at 11 k-points): 5 s on 16 vCPUs (AMD EPYC).", "Together these used 7.5 vCPU-minutes."]}}